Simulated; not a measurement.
{"formula": "KBeSbSe3", "space_group": "P2_1/m", "property": "band gap", "method": {"name": "HSE06, without phonons or spin–orbit coupling, but for the values that name the coupling", "program": "dft", "known_error": "In our tests on 150 semiconductors to which it gave 1 to 4 eV, HSE06 missed the measured gap by 0.3 eV on average, and was up to about 1 eV too narrow in ionic ones."}, "notes": ["HSE06's band edges were sought on its k-mesh, at points where the ground state's bands lie at or near their edges, and where its own levels pointed to a narrower gap. So a place that symmetry doesn't fix is usually taken from those bands, and is only rough.", "The change that spin–orbit coupling makes to the gap is from HSE06 made self-consistent with it.", "In our tests on 16 gaps under 4 eV, HSE06 with the coupling was 0.2 eV narrower than measured on average, and it can be 1 eV narrower in an ionic crystal.", "Coordinates of k are in the reciprocal axes of the conventional cell."], "values": {"band_gap_eV": 2.06, "gap_type": "indirect", "valence_top_at": "near k = (0, 0.1, 0.5)", "conduction_bottom_at": "near k = (0.29, 0, −0.25)", "least_direct_gap_eV": 2.24, "least_direct_gap_at": "zone-boundary point k = (0, 0, 0.5)", "band_gap_with_spin_orbit_eV": 1.97, "least_direct_gap_with_spin_orbit_eV": 2.09}, "structure": {"cell": {"a": 9.192, "b": 3.942, "c": 9.462, "beta": 102.59}, "sites": [["K", "2e", 0.2127, 0.25, 0.1624], ["Be", "2e", 0.5926, 0.25, 0.0791], ["Sb", "2e", 0.1484, 0.25, 0.651], ["Se", "2e", 0.4985, 0.25, 0.839], ["Se", "2e", 0.8444, 0.25, 0.1364], ["Se", "2e", 0.8593, 0.25, 0.5823]], "relaxed_in": "r²SCAN+rVV10", "starting_structure": "a calculated one from the Alexandria database"}, "ground_state": {"method": "r²SCAN+rVV10", "program": "dft", "energy_above_hull_meV_per_atom": 60, "band_gap_eV": 1.67, "band_gap_with_spin_orbit_eV": 1.59, "magnetic_order": "none"}, "run_times": {"this_property": ["HSE06 single point with band energies, 2 runs (12 atoms): 13 s (12 k-points, bands at 4 k-points) and 30 s (30 k-points, bands at 6 k-points) on 16 vCPUs (Intel Xeon).", "HSE06+SOC single point with band energies (12 atoms, 12 k-points, bands at 4 k-points): 3.3 min on 16 vCPUs (Intel Xeon).", "Together these used 65 vCPU-minutes."]}}